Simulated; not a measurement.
{"material": "amorphous W₆₈Al₁₄B₁₂Zr₆", "nominal_atomic_percent": {"Al": 14.0, "B": 12.0, "W": 68.0, "Zr": 6.0}, "how_its_cells_were_made": "The learned potential PET-MAD-S 1.6 cooled 6 melts of about 100 atoms (starting temperature 4500 K) at 120 K/ps, with its pressure corrected to DFT's, to 45% of their starting temperature, and then to 300 K in a few ps. VASP, in r²SCAN at one k-point, without spin, then relaxed each glass's atoms and volume at 0 K. So fast a quench leaves more disorder than a real glass has, and the composition may really crystallise or unmix.", "cell": "Number 5 of 6. One cell's values scatter about the glass's.", "atoms_in_the_cell": {"Al": 14, "B": 12, "W": 68, "Zr": 6}, "structure": {"method": "A learned potential's quench, relaxed in r²SCAN by VASP.", "cubic_cell_side_angstrom": 11.53, "positions_angstrom": {"Al": [[0.87, 6.06, 10.3], [9.45, 6.77, 10.08], [0.09, 10.69, 3.68], [2.27, 0.54, 11.28], [1.27, 2.49, 9.53], [1.24, 8.85, 2.05], [4.52, 4.34, 0.85], [3.74, 3.99, 5.54], [3.69, 8.73, 1.16], [2.53, 2.19, 4.15], [1.11, 4.96, 7.9], [8.79, 9.49, 11.3], [10.64, 4.29, 9.56], [9.19, 3.12, 2.02]], "B": [[0.39, 6.58, 5.44], [4.89, 0.7, 8.99], [8.75, 9.67, 6.28], [10.63, 5.61, 4.7], [3.16, 4.73, 7.52], [6.41, 3.86, 7.85], [9.86, 0.25, 4.59], [1.51, 10.52, 9.63], [6.51, 5.38, 0.49], [6.83, 2.15, 10.57], [7.19, 6.13, 10.56], [7.83, 9.13, 2.12]], "W": [[0.4, 7.58, 7.41], [4.38, 2.89, 7.98], [5.28, 6.04, 4.54], [0.21, 3.52, 2.9], [10.87, 10.22, 6.33], [1.86, 11.36, 5.8], [6.49, 11.35, 10.52], [5.62, 0.52, 3.66], [3.6, 1.94, 1.71], [4.42, 1.14, 5.98], [8.67, 0.96, 11.38], [4.38, 2.04, 10.63], [7.46, 11.28, 1.77], [1.99, 2.35, 6.84], [5.0, 6.8, 10.82], [2.83, 0.48, 8.5], [6.8, 1.65, 8.36], [6.22, 9.03, 0.64], [11.17, 9.19, 9.25], [0.16, 0.28, 8.17], [10.93, 5.09, 0.62], [9.88, 1.79, 9.32], [6.85, 8.49, 9.56], [9.08, 1.23, 6.47], [11.53, 1.57, 4.96], [9.47, 3.65, 4.81], [4.09, 9.5, 5.59], [6.85, 11.37, 5.95], [8.56, 3.66, 7.72], [3.24, 7.71, 3.56], [5.19, 5.51, 7.11], [2.19, 9.43, 7.64], [2.88, 4.84, 3.1], [1.05, 1.2, 2.05], [5.48, 10.5, 7.87], [0.66, 6.49, 3.2], [11.05, 7.75, 0.41], [8.04, 7.04, 0.89], [9.98, 0.6, 2.33], [4.84, 7.96, 7.83], [2.43, 6.35, 0.95], [4.81, 11.22, 1.1], [5.23, 6.66, 1.98], [8.46, 10.2, 4.16], [0.97, 4.35, 5.24], [10.23, 5.63, 6.93], [10.0, 8.82, 2.51], [1.2, 8.71, 4.92], [6.41, 2.2, 1.21], [2.77, 6.93, 8.84], [7.98, 5.65, 5.54], [1.9, 3.65, 0.39], [2.77, 6.62, 5.93], [9.23, 8.02, 7.69], [5.12, 3.12, 3.52], [11.03, 2.99, 7.26], [7.45, 6.08, 8.42], [5.62, 9.24, 3.3], [7.57, 7.43, 3.48], [5.96, 4.2, 9.98], [1.75, 8.55, 10.77], [11.04, 2.38, 0.18], [9.9, 7.84, 5.02], [7.15, 4.63, 2.72], [3.31, 4.6, 9.86], [6.56, 3.12, 5.68], [8.0, 1.65, 3.9], [9.6, 5.74, 2.79]], "Zr": [[3.0, 10.88, 3.29], [4.02, 9.9, 10.1], [8.61, 10.7, 8.55], [6.86, 8.32, 6.12], [8.41, 4.03, 11.1], [11.25, 10.82, 0.08]]}}, "density": {"method": "The volume that VASP's r²SCAN gave after the learned potential's quench.", "known_error": "Against 31 measured amorphous metals it was 3% high on average, and its root-mean-square error in a change was 9%.", "g_per_cm3": 14.7}, "resistivity": {"method": "Calculated by the Kubo–Greenwood formula, in r²SCAN without spin, by our plane-wave PAW DFT code, at 500 eV on a shifted 3×3×3 mesh. The formula's delta function is broadened to a half-width of 0.1 eV at 1/e of its height. The conductivity is averaged over the axes. The structure is VASP's relaxed one, with no thermal motion, so the temperature enters only by the Fermi function. Spin–orbit coupling, localisation beyond the cell, and a real sample's impurities, voids and surfaces are left out.", "known_error": "It narrowly missed our bar on 93 measured amorphous metals with under 40% of Mn, Fe and Co. It was about 10% low on average, and the root-mean-square error of the logarithm was 26% (32% among films), against 53% for one constant. By a split made afterwards, the 71 that are based on transition metals give 21% against 28%, with 83% of clearly different pairs in the right order, where our bar is 85%. All ten that measure over 300 µΩ cm came out at 0.4 to 0.7 of that. Only one of the 93 held nitrogen, and none was a boride or phosphide of an early transition metal.", "cautions": ["Some of these results are doubtful; see the notes after them."], "at_300_k_microohm_cm": 175.0, "at_other_broadenings_microohm_cm": {"0.05 eV": 181.0, "0.2 eV": 168.0, "0.4 eV": 162.0}, "notes_on_the_results": {"cautions": ["In this cell, the program found no broadening at which the conductivity is level at 300 K.", "Among the checked alloys that were calculated at 100 to 200 µΩ cm, one constant did as well as this method (22%), so a small difference from another such alloy may not be real."]}}, "density_of_states": {"method": "Our sums over the same levels, in r²SCAN without spin, by our plane-wave PAW DFT code, each broadened by exp(−x²/s²) with s = 0.15 eV, and counting both spins.", "known_error": "It wasn't checked against measurements. A measured Sommerfeld coefficient is larger than the bare one, by the electrons' coupling to vibrations and spins.", "at_the_fermi_level_per_ev_and_atom": 0.52}, "run_times": ["r²SCAN ground state and Kubo–Greenwood sums in our DFT code (100 atoms): 178 s on 16 vCPUs (AMD EPYC)."]}